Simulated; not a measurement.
{"formula": "Ba2YInSe5", "space_group": "Cmc2_1", "property": "relaxed structure and ground state", "method": {"name": "LDA", "program": "dft", "in_general": "The crystal is relaxed with density functional theory in a plane-wave PAW code, using LDA, the local density approximation, with spin. DFT starts from a learned potential's guess (PET-MAD or PET-OMat) where that lies near the starting structure, and from the starting structure too where the guess goes far. A few collinear magnetic orders are tried wherever a moment survives, and the relaxation keeps the starting symmetry unless such an order lowers it. All this is at 0 K, for perfectly ordered crystals, without zero-point energy, spin–orbit coupling, a Hubbard U or long-range dispersion forces.", "caveats": ["Its PAW files were made for PBE, and in tests two programs' LDA formation energies typically differed by 0.01 eV per atom, and by 0.02 in oxides."]}, "values": {"volume_Å3_per_atom": 27.85, "density_g_per_cm3": 5.79, "formation_energy_eV_per_atom": -1.678, "band_gap_eV": 1.0, "least_direct_gap_eV": 1.0, "magnetic_order": "none"}, "structure": {"cell": {"a": 4.2, "b": 18.363, "c": 12.999}, "sites": [["Ba", "4a", 0, 0.1172, 0], ["Ba", "4a", 0, 0.1333, 0.3703], ["Y", "4a", 0, 0.2108, 0.6674], ["In", "4a", 0, 0.4511, 0.2436], ["Se", "4a", 0, 0.0499, 0.6265], ["Se", "4a", 0, 0.291, 0.0259], ["Se", "4a", 0, 0.3133, 0.3168], ["Se", "4a", 0, 0.3587, 0.6828], ["Se", "4a", 0, 0.4937, 0.9202]], "relaxed_in": "LDA", "starting_structure": "a measured one from the Crystallography Open Database", "before_relaxation": {"space_group": "Cmc2_1", "cell": {"a": 4.252, "b": 18.74, "c": 13.271}, "sites": [["Ba", "4a", 0, 0.1171, 0], ["Ba", "4a", 0, 0.1325, 0.3682], ["Y", "4a", 0, 0.211, 0.6635], ["In", "4a", 0, 0.4481, 0.2447], ["Se", "4a", 0, 0.0502, 0.6319], ["Se", "4a", 0, 0.291, 0.0235], ["Se", "4a", 0, 0.313, 0.3119], ["Se", "4a", 0, 0.357, 0.6816], ["Se", "4a", 0, 0.4951, 0.9156]]}}, "measured": ["Measured at 153 K: a = 4.252 Å, b = 18.740 Å and c = 13.271 Å (Yin et al., Inorganic Chemistry, 2012; COD 4329518). The relaxed volume is 5.2% smaller. In the measured cell, the relaxed fractional coordinates put every atom within 0.09 Å of its measured place."], "notes_on_the_results": {"notes": ["Relaxed Ba₂YInSe₅: space group Cmc2_1, 18 atoms in the primitive cell, 27.85 Å³ per atom, 5.79 g/cm³", "Neighbours: Ba1 and Ba2 have 8 Se at 3.20 to 3.67 Å. Y has 6 Se at 2.72 to 3.00 Å [YSe₆ octahedron, uneven bonds, angles 83 to 98°]. In has 4 Se (1 at 2.51, 2 at 2.59 and 1 at 2.70 Å) [InSe₄, with angles of 93, 102, 108 and 123°]. Se1 has 2 In at 2.59 Å (108° apart), 1 Y at 3.00 Å and 2 Ba at 3.48 and 3.67 Å. Se2 has 2 Y at 2.79 Å (98° apart) and 3 Ba (1 at 3.21 and 2 at 3.23 Å). Se3 has 1 In at 2.70 Å, 2 Y at 2.89 Å and 3 Ba (1 at 3.38 and 2 at 3.42 Å). Se4 has 1 Y at 2.72 Å and 4 Ba (2 at 3.20 and 2 at 3.22 Å). Se5 has 1 In at 2.51 Å and 4 Ba (2 at 3.20 and 2 at 3.26 Å). The shortest Y–In distance is 3.77 Å.", "Formation energy: −1.678 eV per atom, from bcc Ba (space group Im-3m), hcp Y (space group P6_3/mmc), tetragonal In (space group I4/mmm) and trigonal Se (space group P3_121).", "Magnetism: no moments survive from a start with parallel spins.", "Band gap (LDA): 1.00 eV, direct, at Γ."]}, "run_times": {"this_calculation": ["LDA single point, 2 runs (18 atoms): 41 s (80 k-points) and 45 s (20 k-points, spin-polarised) on 4 vCPUs (AMD EPYC).", "LDA relaxation (18 atoms, 20 k-points, 8 steps): 44 s on 4 vCPUs (AMD EPYC).", "LDA single point with band energies (18 atoms, 20 k-points, bands at 48 k-points): 23 s on 16 vCPUs (AMD EPYC).", "LDA single point with band energies, 3 runs (18 atoms, 20 k-points): from 29 s (bands at 5 k-points) to 34 s (bands at 8 k-points) on 4 vCPUs (AMD EPYC), summing to 94 s.", "Together these used 21 vCPU-minutes."]}}